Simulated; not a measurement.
{"formula": "Ca7Sb3N2", "space_group": "Cmmm", "property": "Bader charges", "method": {"name": "r²SCAN, with Bader's analysis of the density", "program": "our DFT code", "known_error": "In our tests on over 100 crystals, our DFT code's and VASP's mean charges of an element differed by 0.01 e in the median, and by about 0.3 e at most, in perchlorates, where our DFT code's match a calculation with all the electrons."}, "notes": ["Sites are numbered by element in the order of the structure's list, and are given only where an element's atoms differ by 0.05 e or more.", "A Bader charge is not an oxidation state: in a salt it's usually smaller, and in an alloy it also counts how the atoms share the space.", "Our own script averages the atoms' charges, and gives any maximum of the density on a bond between two like atoms of a non-metal or metalloid to those atoms.", "Electrons between the atoms, as in an electride, count as an atom's unless the density has a maximum there.", "The values leave out spin–orbit coupling."], "caution": "The crystal's structure or ground state is in some doubt; see the notes after the results.", "values": {"mean_charges_e": {"Ca": 1.38, "Sb": -1.89, "N": -2.01}, "charges_of_unlike_sites_e": {"Sb1": -2.06, "Sb2": -1.8}, "mean_basin_volumes_Å3": {"Ca": 14.4, "Sb": 50.3, "N": 19.2}}, "structure": {"cell": {"a": 4.867, "b": 25.056, "c": 4.759}, "sites": [["Ca", "2a", 0, 0, 0], ["Ca", "4i", 0, 0.1935, 0], ["Ca", "4i", 0, 0.4026, 0], ["Ca", "4j", 0, 0.0967, 0.5], ["Sb", "2c", 0.5, 0, 0.5], ["Sb", "4j", 0, 0.3124, 0.5], ["N", "4i", 0, 0.0976, 0]], "relaxed_in": "r²SCAN", "starting_structure": "a calculated one from the Alexandria database"}, "ground_state": {"method": "r²SCAN", "program": "our DFT code", "energy_above_hull_meV_per_atom": 76, "magnetic_order": "none"}, "notes_on_the_results": {"notes": ["The remaining notes are on the crystal's structure and ground state.", "Another structure of this formula, one from Alexandria in space group I4/mmm, lies 47 meV per atom below the crystal."]}, "run_times": {"this_property": ["Our DFT code, r²SCAN single point with Bader charges (12 atoms, 280 k-points): 57 s on 4 vCPUs (Intel Xeon)."]}}